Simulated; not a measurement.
{"formula": "InVO4", "space_group": "C2/m", "property": "lattice thermal conductivity", "of": {"temperature_K": 300}, "method": {"name": "harmonic phonons by finite displacements in r²SCAN", "program": "Our DFT code for the forces and phonopy 4.13 for the interpolation, with our own scripts for the force constants and sums", "known_error": "In our tests of r²SCAN, 11 of 136 crystals with a measured structure had an imaginary mode, and in 7 crystals whose lowest mode was at 20i to 73i cm⁻¹, VASP's lay within 9 cm⁻¹ of it."}, "notes": ["Wavevectors q are in the reciprocal axes of the conventional cell.", "The remaining notes are on the crystal's structure and ground state.", "A real form can lie above another if it is made at high pressure or temperature. DFT can also misrank two forms, as r²SCAN puts rutile above anatase, and hcp Co above bcc.", "In our tests on thirteen oxides of pentavalent V, the gap in r²SCAN was from 13% narrower than the measured one to 30% wider, and more often wider."], "caution": "Some of these results are doubtful; see the notes after them.", "structure": {"cell": {"a": 10.305, "b": 9.43, "c": 7.059, "beta": 104.82}, "sites": [["In", "4g", 0, 0.1875, 0], ["In", "4i", 0.2111, 0, 0.3684], ["V", "4h", 0, 0.252, 0.5], ["V", "4i", 0.2732, 0, 0.9051], ["O", "4i", 0.1412, 0, 0.0388], ["O", "4i", 0.2067, 0, 0.6622], ["O", "8j", 0.048, 0.1554, 0.313], ["O", "8j", 0.1324, 0.3498, 0.6078], ["O", "8j", 0.1402, 0.3512, 0.0269]], "relaxed_in": "r²SCAN", "starting_structure": "a calculated one from the Materials Project"}, "values": {"conductivity_W_per_m_K": null}, "ground_state": {"method": "r²SCAN", "program": "our DFT code", "energy_above_hull_meV_per_atom": 24, "magnetic_order": "none"}, "notes_on_the_results": {"notes": ["No conductivity was calculated, since the Boltzmann equation needs every phonon to be real.", "There are imaginary modes at 2 of the 6 wavevectors that were calculated. The lowest calculated mode is 49i cm⁻¹ at q = (1, 0, 1/2). It has 94% of its kinetic energy on O. O moves furthest. So the crystal would distort at 0 K, unless zero-point motion prevents it. Heat can make such a structure stable, which harmonic phonons can't show.", "The remaining notes are on the crystal's structure and ground state.", "The crystal lies 24 meV per atom above another structure of this formula, a measured one (COD 2106117) in space group Cmcm."]}, "run_times": {"this_property": ["Our DFT code, r²SCAN single point (24 atoms, 4×4×4 k-mesh): 24 s on 4 vCPUs (AMD EPYC).", "Our DFT code, r²SCAN single point, 176 runs: from 12 s (24 atoms, 4×4×4 k-mesh) to 63 s (48 atoms, 32 k-points) on 16 vCPUs, summing to 94 min.", "Our DFT code, r²SCAN DFPT permittivity and Born charges with their ground state (24 atoms, 36 k-points, further k-points of its own for the field's response): 16 s on 16 vCPUs (AMD EPYC).", "phonopy, phonon spectrum and thermal properties from given force constants (24 atoms): 7 s on 4 vCPUs (AMD EPYC).", "phonopy, phonon density of states from given force constants (24 atoms): 3 s on 4 vCPUs (AMD EPYC).", "Together these used 25 vCPU-hours."]}}